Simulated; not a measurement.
{"formula": "Sc3AgO", "space_group": "Pm-3m", "property": "relaxed structure and formation energy", "method": {"name": "r²SCAN", "program": "dft", "known_error": "On compounds other than oxides and halides in our tests, it missed measured formation enthalpies by 0.06 eV per atom and volumes by 1.6% on average. Its competing phases and elements may have used any of our builds. Put on one zero, their energies agreed within 0.13 meV per atom in nine of ten, but about one magnetic run in fifty ended in another state."}, "notes": ["A learned potential took the relaxation's first steps, and DFT finished it. No distortion of lower symmetry was looked for, except any that an order of spins or orbitals brings, so the crystal may be unstable against one.", "The hull is built from a list of measured and predicted phases of these elements, in the same method. Most of those were relaxed by a learned potential and then loosely by DFT, which in a few left the potential's cell as it was.", "In our tests the cohesive energies of 22 transition metals missed by 0.4 eV per atom on average, and a compound carries its elements' errors in proportion.", "The states at the Fermi level are averaged over about 0.1 eV.", "The formation energy is relative to hcp Sc (ferromagnetic in r²SCAN, unlike the real metal; the moments lower that metal by about 40 meV per Sc atom), fcc Ag and O₂ molecules."], "structure": {"cell": {"a": 4.388}, "sites": [["Sc", "3c", 0, 0.5, 0.5], ["Ag", "1a", 0, 0, 0], ["O", "1b", 0.5, 0.5, 0.5]], "relaxed_in": "r²SCAN", "before_relaxation": {"source": "a calculated one from the Open Quantum Materials Database", "space_group": "Pm-3m", "cell": {"a": 4.4}, "sites": [["Sc", "3c", 0, 0.5, 0.5], ["Ag", "1a", 0, 0, 0], ["O", "1b", 0.5, 0.5, 0.5]]}}, "values": {"formation_energy_eV_per_atom": -1.437, "energy_above_hull_meV_per_atom": 38, "cohesive_energy_eV_per_atom": 5.0, "band_gap_eV": 0.0, "states_at_fermi_level_per_eV_per_atom": 0.75, "unenhanced_sommerfeld_coefficient_mJ_per_K2_per_mol_of_atoms": 1.77, "density_g_per_cm3": 5.08, "volume_Å3_per_atom": 16.9, "magnetic_order": "none", "dimensions_of_bonding": 3, "is_polar": false, "nearest_neighbours_Å": {"Sc–O": 2.19, "Sc–Ag": 3.1}, "neighbours": {"Sc": "2 O at 2.19 Å (180° apart), 8 Sc at 3.10 Å and 4 Ag at 3.10 Å", "Ag": "12 Sc at 3.10 Å [cuboctahedron]", "O": "6 Sc at 2.19 Å [OSc₆ octahedron]"}, "lowest_mixture_of_other_formulas": [{"formula": "Sc2Ag", "space_group": "Fd-3m", "share_of_atoms": 0.6, "formation_energy_eV_per_atom": -0.195, "structure_is_from": "Alexandria"}, {"formula": "Sc2O3", "space_group": "Ia-3", "share_of_atoms": 0.333, "formation_energy_eV_per_atom": -3.857, "structure_is_from": "the Materials Project"}, {"formula": "Sc", "share_of_atoms": 0.067}], "energy_above_that_mixture_meV_per_atom": -34}, "notes_on_the_results": {"notes": ["The crystal lies 38 meV per atom above another structure of this formula, one from OQMD in space group I4/mcm. That structure has a formation energy of −1.475 eV per atom and 16.9 Å³ per atom, and is listed with 10 atoms in its primitive cell. On its own mesh of k-points, that structure's gap is zero in r²SCAN.", "No lower state came from starting with parallel or opposed spins."]}, "run_times": {"relaxation_and_ground_state": ["r²SCAN single point, 11 runs: from 4 s (5 atoms, 500 k-points, light settings) to 20 s (10 atoms, 216 k-points, spin-polarised, light settings) on 4 vCPUs (AMD EPYC), summing to 99 s.", "r²SCAN relaxation (5 atoms, 500 k-points, 4 steps): 6 s on 4 vCPUs (AMD EPYC).", "r²SCAN single point with band energies (5 atoms, 500 k-points, bands at 118 k-points): 7 s on 4 vCPUs (AMD EPYC).", "Together these used 7.5 vCPU-minutes."]}}